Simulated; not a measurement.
{"formula": "Ca6O5F", "space_group": "C2/m", "property": "relaxed structure and formation energy", "method": {"name": "r²SCAN", "program": "dft", "known_error": "On oxides and halides in our tests, it missed measured formation enthalpies by 0.07 eV per atom and volumes by 1% on average. Its competing phases and elements may have used any of our builds. Put on one zero, their energies agreed within 0.13 meV per atom in nine of ten, but about one magnetic run in fifty ended in another state."}, "notes": ["A learned potential took the relaxation's first steps, and DFT finished it. No distortion of lower symmetry was looked for, except any that an order of spins or orbitals brings, so the crystal may be unstable against one.", "The hull is built from a list of measured and predicted phases of these elements, in the same method. Most of those were relaxed by a learned potential and then loosely by DFT, which in a few left the potential's cell as it was.", "The states at the Fermi level are averaged over about 0.1 eV.", "A label such as Ca1 counts that element's sites, in the structure's order.", "The formation energy is relative to fcc Ca, O₂ molecules and F₂ molecules.", "Our list of phases has no other structure of this formula, so none was compared."], "structure": {"cell": {"a": 5.886, "b": 10.188, "c": 5.882, "beta": 109.52}, "sites": [["Ca", "4i", 0.2409, 0, 0.7588], ["Ca", "8j", 0.2419, 0.1727, 0.2445], ["O", "2a", 0, 0, 0], ["O", "4g", 0, 0.3353, 0], ["O", "4h", 0, 0.167, 0.5], ["F", "2d", 0, 0.5, 0.5]], "relaxed_in": "r²SCAN", "before_relaxation": {"source": "a calculated one from the Alexandria database", "space_group": "C2/m", "cell": {"a": 5.945, "b": 10.298, "c": 5.942, "beta": 109.49}, "sites": [["Ca", "4i", 0.2403, 0, 0.7597], ["Ca", "8j", 0.2413, 0.1733, 0.2443], ["O", "2a", 0, 0, 0], ["O", "4g", 0, 0.3353, 0], ["O", "4h", 0, 0.167, 0.5], ["F", "2d", 0, 0.5, 0.5]]}}, "values": {"formation_energy_eV_per_atom": -3.1, "energy_above_hull_meV_per_atom": 113, "cohesive_energy_eV_per_atom": 5.4, "band_gap_eV": 0.0, "states_at_fermi_level_per_eV_per_atom": 0.18, "unenhanced_sommerfeld_coefficient_mJ_per_K2_per_mol_of_atoms": 0.42, "density_g_per_cm3": 3.39, "volume_Å3_per_atom": 13.85, "magnetic_order": "none", "dimensions_of_bonding": 3, "is_polar": false, "nearest_neighbours_Å": {"Ca–O": 2.32, "Ca–F": 2.48}, "neighbours": {"Ca1": "5 O (1 at 2.32, 2 at 2.39 and 2 at 2.40 Å) and 1 F at 2.49 Å [CaO₅F octahedron]", "Ca2": "5 O at 2.34 to 2.42 Å and 1 F at 2.48 Å [CaO₅F octahedron]", "O1": "6 Ca (2 at 2.32 and 4 at 2.41 Å)", "O2": "6 Ca (2 at 2.34, 2 at 2.39 and 2 at 2.42 Å)", "O3": "6 Ca (4 at 2.39 and 2 at 2.40 Å)", "F": "6 Ca (4 at 2.48 and 2 at 2.49 Å)"}, "shortest_distances_of_other_pairs_Å": {"Ca–Ca": 3.3}, "lowest_mixture_of_other_formulas": [{"formula": "CaO", "space_group": "Fm-3m", "share_of_atoms": 0.833, "formation_energy_eV_per_atom": -3.219, "structure_is_from": "the Materials Project"}, {"formula": "CaF2", "space_group": "Fm-3m", "share_of_atoms": 0.125, "formation_energy_eV_per_atom": -4.245, "structure_is_from": "the Materials Project"}, {"formula": "Ca", "share_of_atoms": 0.042}], "energy_above_that_mixture_meV_per_atom": 113}, "notes_on_the_results": {"notes": ["Through its 5 O and 1 F, each Ca shares edges with 12 Ca, and corners with 6 Ca (Ca–O/F–Ca 176 to 180°).", "No moments survive from a start with parallel spins.", "Its Fermi level lies about 0.8 eV above a gap of about 4.4 eV, with 1 electron between them for every 12 atoms."]}, "run_times": {"relaxation_and_ground_state": ["The learned potential PET-MAD, first guess at the structure, which DFT may not use (12 atoms): 9 s on 4 vCPUs (AMD EPYC).", "r²SCAN single point, 3 runs (12 atoms): from 11 s (5×5×5 k-mesh, light settings) to 14 s (5×5×5 k-mesh, spin-polarised, light settings) on 4 vCPUs (AMD EPYC), summing to 38 s.", "r²SCAN single point (12 atoms, 576 k-points): 16 s on 16 vCPUs (AMD EPYC).", "r²SCAN relaxation (12 atoms, 294 k-points, 5 steps): 13 s on 16 vCPUs (AMD EPYC).", "r²SCAN single point with band energies (12 atoms, 288 k-points, bands at 402 k-points): 27 s on 16 vCPUs (AMD EPYC).", "Together these used 18 vCPU-minutes."]}}